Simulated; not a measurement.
{"material": "amorphous SiO₂/largely crystalline HfO₂ with an oxide layer of 75% Be and 25% Sr", "family": "dipole layers between amorphous silica and largely crystalline hafnia", "design": {"dopant": "Be", "codopant": "Sr", "share": 25}, "added_cations_1e14_per_cm2": {"Be": 5.44, "Sr": 1.81}, "method": "Learned potentials made this structure. NEP89 quenched the two films, and PET-MAD relaxed them, and then, with every mass set to 25 u, melted the middle of the stack at 5000 K, held it at 3200 K for 4.5 ps, cooled it to 1400 K in 9 ps and then to 100 K, and relaxed it. r²SCAN at 500 eV (PAW, Γ point, dipole correction) then relaxed it for up to 12 steps, towards 0.12 eV/Å. Atoms tagged 0 stayed where the potentials put them, and those tagged 2 moved as one body. The undoped stacks' and crystalline oxides' values were calculated beforehand in the DFT code, with the same PAW files. A threshold shift is the vacuum step of a blank, which is the same stack with a layer of HfO₂, less this stack's.", "check_against_measurements": "This method missed its check: for six elements, differences between mean shifts were 0.32 V off, where 0.25 was allowed and predicting no change gives 0.44. That supports a large change's direction, and not its size. The other quantities are unchecked. No measured shift was compared for Be. Measured with Sr alone, in other stacks: the most negative of five caps of unknown dose (Kirsch et al., Applied Physics Letters, 2008), whose shifts were 0.25 to 0.6 V in size (Sivasubramani et al., VLSI Symposium 2007).", "limits": "There is no silicon channel, gate metal or fixed charge, and the layer was put at the interface by hand. The potentials have no explicit long-range electrostatics. PET-MAD's energies favour large dipoles more than r²SCAN's do, so it probably exaggerates differences between layers. The slab's free faces can set its gap. The melt's height is fixed by an assumed volume for each oxide, which the added thickness mostly repeats.", "note": "This is one small glass. Its step scatters from glass to glass by 0.6 to 1.2 V, depending on the layer, so only the mean of many is a prediction. A state's shares are as the DFT code divides it among the atoms, and another division would give other shares.", "zero_of_the_shifts": "The blank only adds HfO₂ to HfO₂, which should shift nothing, yet its vacuum step lies 0.26 ± 0.05 V from that of the stack with no layer, for an unknown cause. So the zero of these shifts is unsure by about that much, and those from the blank were mostly more negative than the measured ones.", "threshold_shift_of_all_cells_V": {"mean": -0.321, "standard_error": 0.072, "cells": 128, "mean_from_the_stack_with_no_layer": -0.056}, "r2SCAN": {"vacuum_step_hafnia_less_silica_eV": -0.01, "slab_gap_eV": 3.856, "highest_filled_state_shares": {"Si": 0.0, "O": 0.93, "Hf": 0.02, "Be": 0.04, "Sr": 0.01}, "lowest_empty_state_shares": {"Si": 0.3, "O": 0.66, "Hf": 0.01, "Be": 0.01, "Sr": 0.01}, "threshold_shift_V": -1.965, "largest_force_left_eV_per_angstrom": 0.034, "dopants": {"Be": {"effective_coordination_number": 3.1, "oxygen_bond_angstrom": 1.575, "share_of_its_oxygens_on_Si": 0.47, "share_of_its_oxygens_on_Hf": 0.53}, "Sr": {"effective_coordination_number": 5.71, "oxygen_bond_angstrom": 2.589, "share_of_its_oxygens_on_Si": 0.5, "share_of_its_oxygens_on_Hf": 0.42}}, "Si_O_Si_bridges": 43, "oxygens_on_one_Si": 10, "O_O_bonds": 0}, "structure_from_the_learned_potentials": {"cell_angstrom": [10.5, 10.5, 28.0], "elements": "Si Si O O O Si O Si Si O O Si O O Si O O O O O O Si O O Si Si Si Si O O O Si O O O O Si O Si O O O O O Si O O O Si O O Si O Si O O Si O O O Si O Si O O O O O Si O Si O O O O Hf O Hf O Hf O O Hf O Hf Hf O O Hf O O O Hf O Hf O Hf O O O Hf O Hf O Hf Hf O Hf O O O O O O O O O O O O Hf O O O O Hf Hf O O Hf O O O Hf Hf Hf O Hf O O Hf O O O O Be Be O O O Be Be O Sr Be Be O O O Sr", "tags": "0110110001000111101101101011110110011101111111001001001110100000110001002121111122221222211212122111112211122121112121212212121212222122211122111111111111111111", "positions_angstrom": [[5.265, 9.789, 6.278], [7.582, 5.749, 9.32], [10.429, 6.728, 13.451], [4.364, 3.748, 6.682], [8.594, 5.23, 10.457], [1.12, 5.966, 12.639], [2.082, 4.79, 7.333], [4.171, 7.804, 8.291], [0.012, 1.104, 7.004], [3.71, 8.057, 14.333], [4.382, 6.175, 8.01], [0.307, 8.926, 6.013], [2.952, 1.602, 7.487], [7.753, 1.279, 12.042], [10.075, 9.306, 10.908], [6.554, 3.233, 14.023], [5.055, 7.087, 12.186], [5.263, 8.869, 7.655], [9.707, 2.956, 11.102], [7.377, 0.545, 14.491], [6.665, 4.502, 8.803], [3.604, 7.878, 12.741], [1.797, 2.929, 9.237], [0.81, 10.486, 6.116], [9.336, 1.523, 11.793], [8.231, 9.89, 6.25], [9.286, 7.904, 13.621], [5.044, 6.511, 10.583], [10.065, 1.287, 13.242], [9.723, 0.37, 10.727], [0.596, 0.721, 8.503], [5.51, 2.822, 12.822], [8.856, 2.451, 15.461], [3.448, 6.298, 5.642], [4.139, 8.991, 5.351], [2.365, 6.961, 12.261], [2.394, 10.238, 11.271], [5.944, 3.075, 11.232], [2.056, 1.378, 8.82], [3.525, 9.331, 12.039], [9.392, 8.323, 9.813], [2.074, 7.092, 19.046], [6.583, 6.76, 10.141], [4.061, 3.481, 13.094], [9.992, 4.415, 10.424], [2.02, 0.93, 12.243], [1.498, 8.148, 5.222], [10.365, 4.466, 8.809], [6.788, 0.366, 12.969], [6.758, 9.815, 5.591], [2.825, 8.132, 7.432], [5.596, 3.651, 9.743], [8.307, 6.558, 8.102], [2.994, 7.885, 5.825], [4.141, 7.702, 9.899], [2.863, 0.43, 9.859], [3.14, 4.246, 14.225], [8.932, 0.849, 6.641], [1.188, 9.194, 10.905], [9.318, 9.075, 5.324], [3.603, 5.219, 6.902], [0.397, 2.699, 6.894], [4.455, 2.186, 7.289], [5.073, 0.924, 6.452], [4.635, 4.955, 10.307], [0.559, 5.273, 11.283], [5.297, 2.321, 8.688], [10.45, 8.149, 7.431], [1.056, 3.74, 8.003], [1.774, 4.83, 13.552], [9.045, 8.014, 8.261], [8.076, 9.159, 7.683], [2.067, 5.688, 22.718], [9.436, 8.795, 14.974], [9.062, 5.688, 22.715], [9.124, 8.366, 17.248], [1.314, 0.403, 14.785], [3.827, 5.957, 18.583], [7.752, 6.983, 16.747], [7.316, 0.536, 18.584], [9.056, 2.879, 22.774], [2.061, 0.438, 22.724], [0.314, 1.73, 22.352], [0.318, 0.476, 20.769], [9.172, 3.29, 17.304], [9.069, 9.567, 21.255], [9.067, 0.439, 22.726], [0.313, 3.202, 20.966], [3.815, 6.978, 22.351], [5.346, 1.183, 12.998], [5.643, 1.798, 19.039], [5.564, 8.128, 22.778], [7.309, 5.994, 18.523], [5.56, 0.437, 22.711], [1.965, 8.425, 17.583], [7.322, 0.471, 20.768], [2.065, 4.315, 21.247], [9.047, 4.597, 19.031], [2.046, 4.552, 19.048], [2.027, 1.782, 18.791], [5.517, 3.142, 17.616], [3.659, 9.552, 17.323], [9.06, 4.313, 21.249], [7.3, 5.724, 20.768], [0.292, 5.872, 18.66], [2.136, 3.228, 17.316], [5.487, 7.174, 18.27], [5.558, 4.318, 21.251], [2.067, 2.88, 22.775], [8.364, 10.351, 16.789], [2.065, 8.13, 22.777], [3.903, 1.85, 17.098], [1.957, 9.812, 19.162], [5.62, 9.763, 19.048], [7.319, 8.448, 20.966], [8.918, 1.859, 18.71], [5.56, 5.686, 22.729], [9.016, 9.768, 19.096], [3.802, 0.469, 20.763], [0.344, 4.421, 17.152], [5.565, 9.559, 21.247], [5.557, 2.878, 22.775], [3.184, 6.97, 16.768], [3.816, 8.444, 20.958], [7.775, 7.22, 13.431], [3.81, 1.728, 22.344], [9.935, 0.586, 15.417], [3.812, 3.192, 20.95], [4.094, 5.485, 14.724], [7.314, 6.977, 22.352], [0.318, 8.448, 20.956], [0.319, 5.725, 20.764], [7.307, 3.198, 20.956], [0.274, 0.646, 18.657], [0.317, 6.982, 22.346], [2.066, 9.566, 21.249], [3.819, 5.721, 20.767], [3.792, 0.574, 18.673], [0.372, 9.796, 17.104], [9.49, 8.89, 12.351], [7.31, 1.732, 22.347], [9.07, 8.128, 22.778], [0.284, 1.86, 16.938], [5.984, 9.495, 16.434], [7.247, 4.335, 17.098], [6.643, 7.924, 12.66], [6.994, 10.486, 15.964], [0.32, 7.24, 17.099], [6.496, 9.38, 12.534], [3.904, 4.386, 17.303], [3.611, 6.832, 15.322], [7.352, 2.164, 15.083], [2.57, 3.219, 15.311], [6.685, 5.615, 14.991], [1.09, 0.962, 13.394], [5.328, 8.821, 17.675], [6.667, 1.73, 16.599], [9.033, 7.109, 18.91], [5.616, 4.659, 19.123], [3.803, 0.192, 15.057]]}, "structure_after_r2SCAN": {"cell_angstrom": [10.5, 10.5, 28.0], "elements": "Si Si O O O Si O Si Si O O Si O O Si O O O O O O Si O O Si Si Si Si O O O Si O O O O Si O Si O O O O O Si O O O Si O O Si O Si O O Si O O O Si O Si O O O O O Si O Si O O O O Hf O Hf O Hf O O Hf O Hf Hf O O Hf O O O Hf O Hf O Hf O O O Hf O Hf O Hf Hf O Hf O O O O O O O O O O O O Hf O O O O Hf Hf O O Hf O O O Hf Hf Hf O Hf O O Hf O O O O Be Be O O O Be Be O Sr Be Be O O O Sr", "tags": "0110110001000111101101101011110110011101111111001001001110100000110001002121111122221222211212122111112211122121112121212212121212222122211122111111111111111111", "positions_angstrom": [[5.265, 9.789, 6.278], [7.569, 5.754, 9.313], [10.35, 6.651, 13.29], [4.364, 3.748, 6.682], [8.57, 5.233, 10.453], [1.07, 5.894, 12.542], [2.082, 4.79, 7.333], [4.171, 7.804, 8.291], [0.012, 1.104, 7.004], [3.594, 7.859, 14.235], [4.382, 6.175, 8.01], [0.307, 8.926, 6.013], [2.952, 1.602, 7.487], [7.666, 1.195, 11.874], [10.063, 9.29, 10.854], [6.325, 3.001, 13.929], [4.978, 6.98, 12.121], [5.263, 8.869, 7.655], [9.599, 2.9, 10.994], [7.136, 0.31, 14.245], [6.665, 4.502, 8.803], [3.522, 7.765, 12.646], [1.8, 2.926, 9.231], [0.81, 10.486, 6.116], [9.246, 1.46, 11.674], [8.231, 9.89, 6.25], [9.184, 7.792, 13.442], [4.984, 6.452, 10.525], [9.984, 1.217, 13.101], [9.67, 0.327, 10.601], [0.596, 0.721, 8.503], [5.353, 2.666, 12.667], [8.621, 2.193, 15.241], [3.448, 6.298, 5.642], [4.139, 8.991, 5.351], [2.298, 6.877, 12.093], [2.381, 10.206, 11.236], [5.948, 3.08, 11.178], [2.056, 1.378, 8.82], [3.468, 9.255, 12.018], [9.386, 8.262, 9.805], [1.831, 6.849, 18.8], [6.532, 6.738, 10.122], [3.897, 3.33, 12.862], [9.934, 4.366, 10.389], [1.992, 0.893, 12.203], [1.498, 8.148, 5.222], [10.365, 4.466, 8.809], [6.653, 0.224, 12.687], [6.758, 9.815, 5.591], [2.825, 8.132, 7.432], [5.588, 3.643, 9.709], [8.307, 6.558, 8.102], [2.994, 7.885, 5.825], [4.108, 7.688, 9.885], [2.874, 0.415, 9.836], [3.032, 4.059, 14.062], [8.932, 0.849, 6.641], [1.172, 9.185, 10.825], [9.318, 9.075, 5.324], [3.603, 5.219, 6.902], [0.397, 2.699, 6.894], [4.455, 2.186, 7.289], [5.073, 0.924, 6.452], [4.575, 4.907, 10.229], [0.554, 5.156, 11.211], [5.297, 2.321, 8.688], [10.45, 8.149, 7.431], [1.056, 3.74, 8.003], [1.694, 4.796, 13.504], [9.045, 8.014, 8.261], [8.076, 9.159, 7.683], [1.818, 5.435, 22.446], [9.255, 8.621, 14.82], [8.814, 5.434, 22.442], [8.893, 8.137, 17.038], [1.146, 0.126, 14.613], [3.591, 5.706, 18.329], [7.543, 6.743, 16.496], [7.074, 0.306, 18.328], [8.807, 2.625, 22.502], [1.813, 0.184, 22.452], [0.065, 1.476, 22.08], [0.069, 0.222, 20.496], [8.943, 3.056, 17.063], [8.82, 9.314, 20.982], [8.819, 0.186, 22.454], [0.064, 2.949, 20.694], [3.566, 6.724, 22.078], [5.204, 1.026, 12.663], [5.4, 1.566, 18.787], [5.316, 7.874, 22.505], [7.072, 5.746, 18.264], [5.311, 0.184, 22.438], [1.732, 8.176, 17.337], [7.074, 0.217, 20.496], [1.817, 4.062, 20.975], [8.81, 4.348, 18.762], [1.795, 4.301, 18.775], [1.802, 1.542, 18.54], [5.277, 2.9, 17.358], [3.449, 9.281, 17.07], [8.811, 4.06, 20.976], [7.052, 5.471, 20.496], [0.057, 5.63, 18.396], [1.895, 2.977, 17.071], [5.251, 6.929, 18.002], [5.309, 4.064, 20.979], [1.818, 2.626, 22.503], [8.147, 10.131, 16.54], [1.816, 7.876, 22.504], [3.67, 1.589, 16.846], [1.732, 9.57, 18.892], [5.388, 9.517, 18.767], [7.07, 8.195, 20.693], [8.689, 1.61, 18.451], [5.311, 5.432, 22.457], [8.766, 9.516, 18.832], [3.554, 0.215, 20.491], [0.11, 4.189, 16.874], [5.317, 9.306, 20.975], [5.308, 2.624, 22.503], [2.933, 6.692, 16.541], [3.567, 8.191, 20.685], [7.704, 7.105, 13.17], [3.561, 1.475, 22.072], [9.753, 0.344, 15.218], [3.563, 2.939, 20.677], [4.037, 5.254, 14.572], [7.065, 6.724, 22.08], [0.069, 8.195, 20.683], [0.07, 5.472, 20.491], [7.058, 2.944, 20.684], [0.046, 0.411, 18.416], [0.069, 6.728, 22.074], [1.818, 9.312, 20.977], [3.57, 5.468, 20.494], [3.562, 0.315, 18.412], [0.144, 9.567, 16.88], [9.472, 8.89, 12.289], [7.062, 1.478, 22.074], [8.821, 7.874, 22.506], [0.068, 1.636, 16.702], [5.782, 9.217, 16.156], [7.02, 4.087, 16.835], [6.59, 7.815, 12.397], [6.794, 10.209, 15.707], [0.082, 7.011, 16.856], [6.453, 9.256, 12.146], [3.654, 4.125, 17.065], [3.498, 6.59, 15.156], [7.119, 1.909, 14.916], [2.417, 2.961, 15.049], [6.593, 5.42, 14.716], [0.996, 0.868, 13.308], [5.099, 8.569, 17.405], [6.422, 1.458, 16.367], [8.791, 6.858, 18.672], [5.38, 4.418, 18.849], [3.669, -0.016, 14.864]]}, "run_times": ["melt and quench of 2 cells with the learned potential PET-MAD, 64 runs (160 atoms): 2,404 to 5,234 s each on 4 vCPUs (AMD EPYC, Intel Xeon).", "r²SCAN relaxation, 128 runs (160 atoms): 104 to 851 s each on 16 vCPUs (AMD EPYC, Intel Xeon).", "HSE06 single point, 4 runs (160 atoms): 372 to 573 s each on 16 vCPUs (AMD EPYC, Intel Xeon)."]}